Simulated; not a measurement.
{"formula": "GeS", "space_group": "Pnma", "property": "relaxed structure and ground state", "method": {"name": "r²SCAN0", "program": "dft", "in_general": "The crystal is relaxed with density functional theory in a plane-wave PAW code, using r²SCAN0, a hybrid of r²SCAN with a quarter of exact exchange, with spin. DFT starts from a learned potential's guess (PET-MAD or PET-OMat) where that lies near the starting structure, and from the starting structure too where the guess goes far. A few collinear magnetic orders are tried wherever a moment survives, and the relaxation keeps the starting symmetry unless such an order lowers it. All this is at 0 K, for perfectly ordered crystals, without zero-point energy, spin–orbit coupling, a Hubbard U or long-range dispersion forces. Here r²SCAN relaxes each crystal first and searches its magnetic orders. r²SCAN0 then relaxes it again on a coarser k-mesh, and its energy is corrected to the usual mesh by the change that r²SCAN shows between the two. In HSE06, where we tested it, that leaves an error of about 2 meV per atom in an insulator, and up to 20 in a metal. Where both functionals give a crystal no moments and a gap of over 0.15 eV, and r²SCAN shows that the coarser mesh displaces its structure, that is corrected in the same way."}, "structure": {"cell": {"a": 10.929, "b": 3.552, "c": 4.572}, "sites": [["Ge", "4c", 0.1303, 0.25, 0.1385], ["S", "4c", 0.3425, 0.25, 0.9856]], "relaxed_in": "r²SCAN0", "starting_structure": "a measured one from the Crystallography Open Database", "before_relaxation": {"space_group": "Pnma", "cell": {"a": 10.47, "b": 3.641, "c": 4.297}, "sites": [["Ge", "4c", 0.122, 0.25, 0.127], ["S", "4c", 0.3491, 0.25, 0.9989]]}}, "values": {"volume_Å3_per_atom": 22.18, "density_g_per_cm3": 3.92, "formation_energy_eV_per_atom": -0.234, "band_gap_eV": 2.49, "least_direct_gap_eV": 2.49, "magnetic_order": "none"}, "measured": ["Measured at an unlisted temperature: a = 10.470 Å, b = 3.641 Å and c = 4.297 Å (Bissert and Hesse, Acta Crystallographica B 34, 1322, 1978; COD 2107064). The relaxed volume is 8.3% larger. In the measured cell, the relaxed fractional coordinates put every atom within 0.10 Å of its measured place."], "notes_on_the_results": {"notes": ["Relaxed GeS: space group Pnma, 8 atoms in the primitive cell, 22.18 Å³ per atom, 3.92 g/cm³", "Neighbours: Ge has 3 S (2 at 2.40 and 1 at 2.42 Å) [GeS₃ trigonal pyramid]. S has 3 Ge (2 at 2.40 and 1 at 2.42 Å). The shortest Ge–Ge distance is 3.55 Å.", "The strongest bonds, judged by their lengths, form layers, and the shortest contact between those is Ge–S at 3.58 Å.", "Formation energy: −0.234 eV per atom, from Ge (space group Fd-3m) and orthorhombic S₈ (space group Fddd).", "Magnetism: no moments.", "r²SCAN had relaxed the crystal to 22.11 Å³ per atom.", "Band gap (r²SCAN0): 2.49 eV, direct, at Γ. On this structure r²SCAN's gap is 1.29 eV, and direct."]}, "run_times": {"this_calculation": ["r²SCAN single point, 3 runs (8 atoms): from 3 s (32 k-points) to 24 s (256 k-points) on 4 vCPUs (Intel Xeon), summing to 37 s.", "r²SCAN relaxation (8 atoms, 60 k-points, 8 steps): 24 s on 4 vCPUs (Intel Xeon).", "r²SCAN relaxation (8 atoms, 216 k-points, 6 steps): 14 s on 16 vCPUs (Intel Xeon).", "r²SCAN0 relaxation (8 atoms, 32 k-points, 9 steps): 7.2 min on 16 vCPUs (Intel Xeon).", "r²SCAN single point with band energies, 2 runs (8 atoms, 60 k-points): 3 s (bands at 4 k-points) and 7 s (bands at 94 k-points) on 4 vCPUs (Intel Xeon).", "r²SCAN0 single point with band energies (8 atoms, 96 k-points, bands at 2 k-points): 57 s on 16 vCPUs (Intel Xeon).", "Together these used 2.3 vCPU-hours."]}}